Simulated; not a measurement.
{"formula": "Sc2S3", "space_group": "Fddd", "property": "point defect", "of": {"defect": "S vacancy", "site": ["S", "16e", 0.3654, 0.125, 0.125]}, "method": {"name": "DD-RSH-CAM supercell at one k-point, with the atoms held where r²SCAN left them after a search in PBEsol, and corrected for its size", "program": "VASP 6.6.1, with our DFT code for the band gap and the permittivities, and pydefect 0.10.1 for the correction", "known_error": "Seven anion vacancies' levels were 0.2 eV from measured ones on average."}, "notes": ["A shallow level's depth isn't the hybrid's own, since the model takes its mass and permittivity from the study in r²SCAN.", "The remaining notes are on the crystal's structure and ground state.", "The gap in r²SCAN is typically 20 to 30% too narrow, by our tests."], "caution": "Some of these results are doubtful; see the notes after them.", "values": {"host_band_gap_eV": 2.37, "stable_charges": [2, 1, 0], "further_charges_may_be_stable": true, "transition_levels": [{"charges": "+2/+1", "above_valence_band_eV": 2.29, "below_conduction_band_eV": 0.08, "kind": "shallow donor"}, {"charges": "+1/0", "above_valence_band_eV": 2.35, "below_conduction_band_eV": 0.02, "kind": "shallow donor"}]}, "structure": {"origin_choice": 2, "cell": {"a": 7.414, "b": 10.418, "c": 22.121}, "sites": [["Sc", "16g", 0.125, 0.125, 0.0414], ["Sc", "16g", 0.125, 0.125, 0.3775], ["S", "16e", 0.3654, 0.125, 0.125], ["S", "32h", 0.1166, 0.3702, 0.2056]], "relaxed_in": "r²SCAN", "starting_structure": "a calculated one from the Materials Project"}, "ground_state": {"method": "r²SCAN", "program": "our DFT code", "energy_above_hull_meV_per_atom": 0, "magnetic_order": "none"}, "notes_on_the_results": {"notes": ["Charges from +2 to 0 were calculated, in a supercell of 60 atoms whose images lie 10.4 Å apart. There, at one mean-value k-point, away from Γ, VASP relaxed six defect structures with PBEsol, and then, with r²SCAN, the best at each charge that the defect held. A relaxation stops, often at its first step in the second functional, once it is predicted to gain under 4 meV more in the first or 8 meV in the second, and that gain is counted. One that runs out of steps may have up to 50 meV left. The size correction (after Kumagai and Oba) uses a static permittivity of 19 to 20 by axis. Of two sites it is on the one that is lowest at a charge of +2, by 0.15 eV in PBEsol. Its other charges were started only there, and on another site its levels may differ.", "VASP then ran DD-RSH-CAM on two of the defect's structures and on the perfect cell, with the atoms held. Those are the states that were stable in r²SCAN or might become so, and the hybrid hasn't tested any other charge. The valence-band top is the perfect cell's highest level, moved by r²SCAN's step from its k-point to the true top, and the gap of 2.4 eV is DD-RSH-CAM's by our DFT code. DD-RSH-CAM's share of exact exchange falls from 100% at short range to 14% at long range, which is the inverse of the crystal's electronic permittivity, and is half way between at 0.4 Å.", "As the Fermi level rises through the gap, the defect's charge goes from +2 to +1, then 0. (+2/+1) is shallow: no deeper state of its electron was found, and a hydrogen-like model with a calculated band mass of 0.57 free-electron masses binds it by roughly 0.082 eV. (+1/0) is shallow: no deeper state of its electron was found, and a hydrogen-like model with a calculated band mass of 0.57 free-electron masses binds it by roughly 0.02 eV. No negative state was found to be stable in the gap.", "Counting from the valence-band top, the study from r²SCAN's energies, in HSE06's gap of 2.0 eV, has (+2/+1) shallow, about 0.082 eV from the conduction-band bottom by a hydrogen-like model; (+1/0) shallow, about 0.02 eV from the conduction-band bottom by a hydrogen-like model.", "At a charge of +2, its 4 nearest Sc (at first 2.57 to 2.61 Å away) move about 0.25 Å outwards.", "In DD-RSH-CAM some of the charge is in a band at a charge of +1, so that state is left out.", "No run was made at a negative charge, since the search stops where PBEsol shows no level of the defect's own for more electrons, so such a state isn't ruled out.", "These further numbers aren't settled. A state at a charge of +1 isn't counted, since some of the charge is in a band. If it is counted, then by DD-RSH-CAM's own states, at +2 and +1, (+2/+1) lies 0.10 eV below the conduction-band bottom. The energy of so spread an electron depends on the cell. At its one k-point, the perfect crystal's lowest empty level lies 0.39 eV above the conduction-band bottom, and the electron gains up to 0.24 eV by exchange with itself."]}, "run_times": {"this_property": ["Our DFT code, r²SCAN DFPT permittivity and Born charges with their ground state (20 atoms, 48 k-points, further k-points of its own for the field's response): 58 s on 16 vCPUs (AMD EPYC).", "Our DFT code, RPA@r²SCAN dielectric matrix at one q-point with its ground state (20 atoms, 3 k-points, 1,782 empty bands, 150 eV screening cutoff): 56 s on 16 vCPUs (AMD EPYC).", "Our DFT code, DD-RSH-CAM single point (20 atoms, 48 k-points): 2.7 min on 32 vCPUs (AMD EPYC).", "Our DFT code, r²SCAN single point (20 atoms, 24 k-points): 10 s on 4 vCPUs (AMD EPYC).", "Our DFT code, HSE06 single point (20 atoms, 48 k-points): 1.7 min on 32 vCPUs (AMD EPYC).", "Our DFT code, r²SCAN single point with band energies (20 atoms, 63 k-points, bands at 4 k-points): 13 s on 4 vCPUs (AMD EPYC).", "Our DFT code, r²SCAN DFPT Γ-point phonons, permittivity and Born charges with their ground state (20 atoms, 48 k-points, further k-points of its own for the field's response): 70 s on 16 vCPUs (AMD EPYC).", "pydefect, finite-size charge corrections, 7 runs: 2 to 4 s each on 4 vCPUs (AMD EPYC), summing to 19 s.", "Its runs, timed or not, include those on the perfect crystal, and the semilocal search for the defect's structures."]}}